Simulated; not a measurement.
{"formula": "Cs3NiH5", "space_group": "P4/mbm", "property": "spin–orbit splittings at the band edges", "method": {"name": "r²SCAN with spin–orbit coupling", "program": "dft", "known_error": "In our tests on 11 semiconductors with no atom heavier than tellurium, r²SCAN's split-off energies were typically 5% under the measured ones (in Carrier and Wei, arXiv:cond-mat/0403409), while its gaps are usually too narrow, and its spin splittings have had only one test against measurement (Sakano et al., arXiv:1205.3005)."}, "notes": ["The bands, and so the gap, were made self-consistent with spin–orbit coupling, with no atom moved.", "The crystal has an inversion, which with time reversal keeps every level twofold, so no band's spins are split.", "The remaining notes are on the crystal's structure and ground state.", "The gap in r²SCAN is typically 20 to 30% too narrow, by our tests."], "values": {"r²SCAN_gap_without_the_coupling_eV": 1.89, "r²SCAN_gap_with_the_coupling_eV": 1.87, "valence_top_at": "A", "conduction_bottom_at": "M", "valence_spin_splitting_meV": 0, "valence_spin_splitting_coefficient_α_eV_Å": 0, "conduction_spin_splitting_meV": 0, "conduction_spin_splitting_coefficient_α_eV_Å": 0}, "structure": {"cell": {"a": 8.05, "c": 6.176}, "sites": [["Cs", "2a", 0, 0, 0], ["Cs", "4h", 0.1817, 0.6817, 0.5], ["Ni", "2d", 0, 0.5, 0], ["H", "2b", 0, 0, 0.5], ["H", "8k", 0.4042, 0.9042, 0.1739]], "relaxed_in": "r²SCAN", "starting_structure": "a guess, made by putting other elements into a known structure and scaling its cell"}, "ground_state": {"method": "r²SCAN", "program": "dft", "energy_above_hull_meV_per_atom": 13, "magnetic_order": "none"}, "notes_on_the_results": {"notes": ["Without the coupling, neither edge is a threefold level that lies clear of the other bands, so no split-off energy is given."]}, "run_times": {"this_property": ["r²SCAN+SOC single point with band energies (18 atoms, 24 k-points, with a search for the band edges over many further k-points): 14 s on 16 vCPUs (Intel Xeon)."]}}